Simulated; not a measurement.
{"film": "amorphous In–Ga oxide (In:Ga = 2:1)", "defect": "one added H", "method": "Plane-wave PAW DFT in VASP 6.6.1, with the potentials In_d, Ga_d_GW, Zn, O and H, at 450 eV, in a periodic amorphous cell of about 72 metal atoms, made self-consistent at the one k-point (¼, ¼, ¼). Each run begins with a rough one in PBEsol, which in a charged cell gives a BRMIX warning, as it starts from neutral atoms. Every run is a single point at a structure that r²SCAN relaxed in our DFT code, in a cell that a learned potential had quenched. A defect's structure is a minimum from a search about one site. It needn't be the lowest there, nor its charge the stable one. The cell has one defect for about 100 O, and a uniform background cancels any charge. Its O are matched to the perfect film's by the least movement, which also names any vacant site, and a distance from the defect is from the nearest of that site and its H. r²SCAN and LAK are meta-GGAs, and HSE06 is a screened hybrid. A quadrupole coupling, as NMR sees it, is C_Q = eQV_zz/h, where V_zz is the largest principal value in size of the electric field gradient at the nucleus, with the atoms at rest and no spin. η is that tensor's asymmetry, from 0 to 1, and near 1 the sign of C_Q means little. Q is 2.85783 for ²H, −25.58 for ¹⁷O, 772 for ¹¹⁵In, 107 for ⁷¹Ga and 122 for ⁶⁷Zn, in mb (Pyykkö, Mol. Phys. 116, 1328, 2018), the last good to 8%. The cores are frozen, so their polarisation is left out. The atoms described are any H, any hydroxyl's O, the nearest metal to any H on metal and, where electrons are trapped, the nearby metal or pair of metals whose spheres gain most s electrons in r²SCAN. Beside an H, those must also match the metals that hold the electrons in our DFT code. If that leaves no O or no metal, the most changed one is added, which is that within 4 Å whose 1s level the defect moves most, up or down. In, Ga and Zn count as bonded to O within 2.65, 2.35 and 2.5 Å, and to H within 2.45, 2.2 and 2.25, and H to O within 1.3.", "film's_making": "The film is modelled by 8 cubic, periodic and stoichiometric cells of 180 atoms, with no surface and no hydrogen of their own. A learned potential cooled each from a melt, at 10 K/ps from 1,900 to 700 K, at no pressure. r²SCAN relaxed the cells to zero pressure, though a cube keeps a shear stress of about 1 GPa, and aged them: it put a vacancy (neutral, and +2) or a proton at each O, or a hydride beside each metal atom, relaxed, undid that and relaxed again, and kept any form that was over 0.04 eV lower with no O–O or metal–metal bond. A wider search can still find lower ones. A sputtered or ALD film isn't made so, and its structure may differ.", "known_errors": "Against PySCF's r²SCAN with all electrons in 11 small molecules, the gradients at In, Ga and Zn were on average 10 to 12% too small with the usual potentials, and 2 to 4% with semicore ones, which free the next s and p shells. With either they were about 4% too small at O, and 3% too large at H. In four cells of amorphous InGaZnO₄, semicore potentials raised In's by 10%, Ga's by 9% and Zn's by 4%. No value here is corrected for that. In five defects' cells with the usual potentials, a cutoff of 600 eV or four k-points moved an element's in r²SCAN by under 1% on average. No larger cell was tried, and no second code has repeated a film.", "lab_check": "Against seven measured couplings of Zn, Ga and O in crystalline oxides and hydroxides, r²SCAN's median miss was 20%, which misses our bar of 15%, LAK's 20% and HSE06's 18%. r²SCAN's were 20 to 26% too small at three Ga, 43% at the one Zn, and up to 17% too large at three O. With semicore potentials, which we tried afterwards, its median miss was 18%. We found none at In or H, or in a film.", "series": "Quadrupole couplings: added H atoms in amorphous In–Ga oxide (In:Ga = 2:1)", "cell": {"name": "cell 1, site 177", "atoms_with_no_defect": "In48 Ga24 O108", "side_Å": 13.25, "film's_density_g/cm³": 6.44}, "charge": "+1", "hydrogen_is": "a hydroxyl", "atoms_within_4_Å_of_the_defect_or_described_below,_by_their_numbers_in_this_cell,_xyz_in_Å": "H 180: 0.00 0.00 0.00; O 106: -0.71 0.67 0.22; O 88: 0.83 -1.36 -0.45; O 135: -0.08 -0.64 2.40; Ga 69: -2.36 -0.18 -0.75; O 131: -1.27 -0.44 -2.22; Ga 56: -1.29 0.81 2.11; In 11: 0.06 -2.43 1.15; O 158: -2.07 -1.69 0.36; In 34: -0.67 2.72 -0.41; O 152: 2.20 1.02 -1.51; In 31: 2.80 -0.62 -0.45; In 46: 0.10 -2.01 -2.36; O 177: -2.84 1.65 -0.87; Ga 49: 1.14 1.04 -3.07; O 123: 1.10 3.24 0.75; O 87: -1.75 2.72 1.54; O 72: 0.62 2.87 -2.05; O 78: 2.97 -1.41 1.52; O 151: -3.04 0.03 2.09; In 18: 1.87 -0.75 3.12; O 102: 1.42 -0.85 -3.40; O 104: -0.89 -3.54 -1.42", "nuclei": [{"nucleus": "²H of atom 180", "is": "a hydroxyl's H", "neighbours_(and_how_many_O_each_metal_has)": "nearest O at 1.005 and 1.66 Å; its O has Ga at 1.98 Å (5 O), Ga at 2.10 Å (5 O), In at 2.14 Å (6 O)", "C_Q_MHz": {"r²SCAN": 0.18, "LAK": 0.177, "HSE06": 0.18}, "η": {"r²SCAN": 0.03, "LAK": 0.03, "HSE06": 0.03}}, {"nucleus": "¹⁷O of atom 106", "is": "a hydroxyl's O", "neighbours_(and_how_many_O_each_metal_has)": "Ga at 1.98 Å (5 O), Ga at 2.10 Å (5 O), In at 2.14 Å (6 O); H at 1.005 Å", "from_the_defect_Å": 1.01, "in_the_perfect_film": "Ga at 1.81 Å (4 O), Ga at 1.96 Å (5 O), In at 2.08 Å (6 O)", "moved_from_there_Å": 0.29, "in_the_perfect_film_in_r²SCAN": {"C_Q_MHz": 4.86, "η": 0.33}, "C_Q_MHz": {"r²SCAN": -4.33, "LAK": -4.56, "HSE06": -4.35}, "η": {"r²SCAN": 0.35, "LAK": 0.3, "HSE06": 0.37}}, {"nucleus": "¹¹⁵In of atom 34", "is": "the most changed metal within 4 Å", "neighbours": "O at 2.10, 2.14, 2.17, 2.19, 2.22 and 2.46 Å; nearest metal In at 3.15 Å", "from_the_defect_Å": 2.83, "in_the_perfect_film": "O at 2.08, 2.11, 2.20, 2.20, 2.24 and 2.51 Å; nearest metal In at 3.18 Å", "moved_from_there_Å": 0.1, "in_the_perfect_film_in_r²SCAN": {"C_Q_MHz": -202, "η": 1.0}, "C_Q_MHz": {"r²SCAN": 201, "LAK": 199, "HSE06": 213}, "η": {"r²SCAN": 0.96, "LAK": 0.96, "HSE06": 0.97}}], "other_atoms_within_4_Å": {"columns": "the atom (and its neighbours), its distance from the defect in Å, C_Q in MHz in the perfect film in r²SCAN, the same here in r²SCAN, LAK and HSE06, and η here in r²SCAN", "rows": ["O 88 (In3, was In4) 1.66 2.55 3.07 2.82 3.25 0.42", "O 135 (In2Ga) 2.48 5.31 5.26 4.90 5.51 0.62", "Ga 69 (5 O) 2.49 12.2 10.2 10.4 10.5 0.85", "O 131 (InGa2) 2.60 4.32 4.53 4.19 4.76 0.27", "Ga 56 (5 O, was 4 O) 2.61 -24.0 17.9 17.9 18.4 0.65", "In 11 (6 O) 2.69 220 271 267 281 0.47", "O 158 (InGa3) 2.69 -1.87 -2.56 -2.46 -2.67 0.80", "O 152 (In2Ga) 2.86 5.52 5.30 4.91 5.55 0.59", "In 31 (5 O) 2.90 285 268 266 281 0.31", "In 46 (5 O) 3.10 -269 -293 -292 -311 0.57", "O 177 (In3Ga) 3.40 -2.73 -2.59 -2.39 -2.73 0.29", "Ga 49 (5 O) 3.44 -22.4 -19.4 -19.5 -20.2 0.80", "O 123 (In3Ga) 3.51 -3.26 -3.28 -3.12 -3.37 0.70", "O 87 (In3Ga, was In4) 3.58 -1.52 -2.17 -2.02 -2.25 0.45", "O 72 (In3Ga) 3.59 1.63 1.77 1.72 1.78 0.19", "O 78 (In3) 3.63 5.07 4.36 3.99 4.64 0.41", "O 151 (Ga3) 3.69 5.32 5.33 5.01 5.52 0.80", "In 18 (5 O) 3.72 202 -196 -194 -209 0.90", "O 102 (In2Ga) 3.78 4.51 4.51 4.17 4.74 0.37", "O 104 (In2Ga) 3.92 4.99 5.01 4.66 5.22 0.65"]}, "run_times": ["r²SCAN ground state, with core levels and field gradients, in VASP, 2 runs (180 to 181 atoms): 716 to 1,201 s each on 16 vCPUs (AMD EPYC).", "LAK ground state, with core levels and field gradients, in VASP (181 atoms): 779 s on 16 vCPUs (Intel Xeon).", "HSE06 ground state, with core levels and field gradients, in VASP (181 atoms): 3,117 s on 16 vCPUs (Intel Xeon)."]}